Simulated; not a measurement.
{"formula": "CsErZnTe3", "space_group": "Cmcm", "property": "the f ion's valence, multiplet and levels, and the gap that they leave", "method": {"name": "the Hubbard-I limit, starting from the crystal as relaxed in r²SCAN+rVV10", "program": "Elk 10.2.4; Quantum ESPRESSO 7.5 for the free ion's tabulated level and orbital", "run_in": "PBEsol", "as_run": ["Hubbard-I limit, from all-electron PBEsol without spin in Elk, with Er's 4f electrons held in its core. The model omits their mixing with the bands, and their crystal field. The count is changed on every Er at once, so a dilute one's levels may differ."], "by_quantity": ["effective moment of the f ion: the free ion's multiplets, at 300 K", "position of the lowest empty 4f level, valence of the f ion: Hubbard-I limit"], "in_general": "All-electron PBEsol holds the f electrons in the core. Half an electron more or fewer gives the energy to gain or lose one. The free ion's multiplets are added, scaled to the lanthanides' measured spectra and ionisation energies (NIST). Mixing, crystal field and relaxation are left out. The loss energy is within 0.4 eV of EuO's and Ce₂O₃'s measured gaps, the gain energy 1 eV under Eu₂O₃'s (arXiv:1203.6771, cond-mat/0503667). Elk gives the crystal's levels, Quantum ESPRESSO the free ion's level and orbital, and TRIQS its multiplets. Our own scripts integrate the orbital's repulsion, add these up and choose the valence.", "caveats": ["PBEsol puts the filled bands too high.", "The f level, and any gap that it sets, moves by about 0.3 eV with the size of the sphere in which the f electrons are held.", "Our PAW files hold the 4f electrons of Er in the core, as those of a trivalent ion, so its 4f moments and levels are left out unless a method treats that shell by name."]}, "notes": ["Hubbard-I limit, from all-electron PBEsol without spin in Elk, with Er's 4f electrons held in its core. The model omits their mixing with the bands, and their crystal field. The count is changed on every Er at once, so a dilute one's levels may differ."], "structure": {"cell": {"a": 4.353, "b": 16.746, "c": 11.537}, "sites": [["Cs", "4c", 0, 0.2552, 0.25], ["Er", "4a", 0, 0, 0], ["Zn", "4c", 0, 0.5402, 0.25], ["Te", "4c", 0, 0.942, 0.25], ["Te", "8f", 0, 0.3779, 0.5555]], "relaxed_in": "r²SCAN+rVV10", "starting_structure": "a measured one from the Crystallography Open Database"}, "values": {"f_ion's_valence_in_the_Hubbard-I_limit": 3, "energy_to_lift_an_f_electron_into_the_empty_bands_in_the_Hubbard-I_limit_in_eV": 6.4, "energy_to_bring_an_electron_from_the_filled_bands_into_the_f_shell_in_the_Hubbard-I_limit_in_eV": 3.0, "gap_in_the_Hubbard-I_limit_where_it_is_zero_or_a_4f_level_sets_it_in_eV": null, "PBEsol_gap_of_the_bands_other_than_f_at_the_valence_in_the_Hubbard-I_limit_in_eV": 1.2, "free_f_ion's_effective_moment_at_300_K_in_μB": 9.6}, "notes_on_the_results": {"notes": ["Er is trivalent here, with eleven 4f electrons. For each Er, it would cost 6.4 eV to lift one into the empty bands and 3.0 eV to bring one in from the filled bands.", "With trivalent Er, the other bands have a gap of 1.2 eV, which PBEsol usually makes 1 to 2 eV too small. PBEsol puts the filled bands too high. With Eu³⁺ filling the cells of 15 hosts, the cost of gaining an electron came out 0.2 to 2 eV under the peak of its charge-transfer absorption in them (Dorenbos, J. Mater. Chem. C 11, 8129, 2023), and least so beside Ti, V or S. The 4f levels lie outside that gap, though they may lie just inside the true one.", "Before rounding, the two costs add up to 9.4 eV. Of that, 1.2 eV is the bands' gap, and +0.3 eV comes from Hund's rules and spin–orbit coupling. The other 7.9 eV is mostly the screened repulsion U between evenly spread 4f electrons, and partly the Fermi level's shift as the other bands fill or empty.", "The free ion's ground multiplet is ⁴I15/2, with g = 1.20 and a saturated moment of 9.0 μB, and the next lies 808 meV higher. Its effective moment at 300 K is 9.6 μB.", "Leaving the ion in an excited multiplet gives further strong peaks, which cost up to 4.4 eV more in photoemission."]}, "run_times": {"this_calculation": ["Elk, PBEsol all-electron ground state with f electrons in the core, 3 runs (12 atoms): 2.8 to 5.0 min each on 16 vCPUs, summing to 11 min."]}}